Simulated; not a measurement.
{"formula": "BiIn3S4", "space_group": "Cc", "property": "point defect", "of": {"defect": "Bi on In's site", "site": ["In", "4a", 0.0297, 0.3911, 0.7802]}, "method": {"name": "HSE06 supercell at one k-point, with the atoms held where r²SCAN+rVV10 left them after a search in PBEsol, and corrected for its size", "program": "VASP 6.6.1, with our DFT code for the band gap and the permittivities, and pydefect 0.10.1 for the correction", "known_error": "This sort of defect wasn't checked systematically, but donors' levels deeper than 0.1 eV were 0.3 eV from measured ones on average, and anion vacancies' 0.5 eV."}, "notes": ["Charges from +2 to 0 were calculated, in a supercell of 48 atoms whose images lie 10.4 Å apart. There, at one mean-value k-point, away from Γ, VASP relaxed 13 defect structures with PBEsol, and then, with r²SCAN+rVV10, the best at each charge that the defect held. A relaxation stops, often at its first step in the second functional, once it is predicted to gain under 4 meV more in the first or 8 meV in the second, and that gain is counted. One that runs out of steps may have up to 50 meV left. The size correction (after Kumagai and Oba) uses a static permittivity of 15 to 21 by axis. Of two sites it is on the one that is lowest at a charge of +2, by 0.17 eV in PBEsol. Its other charges were started only there, and on another site its levels may differ.", "Only the nearest neighbours are listed, so longer bonds may be left out.", "The remaining notes are on the crystal's structure and ground state.", "With spin–orbit coupling a gap in r²SCAN+rVV10 is usually too narrow, so it needn't be nearer the real one than the gap without."], "caution": "Some of these results are doubtful; see the notes after them.", "structure": {"cell": {"a": 13.401, "b": 7.148, "c": 8.696, "beta": 102.54}, "sites": [["Bi", "4a", 0, 0.0901, 0], ["In", "4a", 0.0297, 0.3911, 0.7802], ["In", "4a", 0.278, 0.0822, 0.6333], ["In", "4a", 0.3022, 0.3843, 0.287], ["S", "4a", 0.1734, 0.3974, 0.6315], ["S", "4a", 0.1995, 0.0974, 0.3321], ["S", "4a", 0.3701, 0.2204, 0.0705], ["S", "4a", 0.453, 0.2276, 0.7365]], "relaxed_in": "r²SCAN+rVV10", "starting_structure": "a calculated one from the Alexandria database"}, "values": {"host_band_gap_eV": 1.2, "stable_charges": [2, 0], "further_charges_may_be_stable": true, "transition_levels": [{"charges": "+2/0", "above_valence_band_eV": 0.82, "below_conduction_band_eV": 0.39}]}, "ground_state": {"method": "r²SCAN+rVV10", "program": "our DFT code", "energy_above_hull_meV_per_atom": 118, "magnetic_order": "none"}, "notes_on_the_results": {"notes": ["From another starting structure this defect rearranged the whole cell, so a lower form exists, its energies are upper limits, and its levels may be wrong.", "VASP then ran HSE06 on three of the defect's structures and on the perfect cell, with the atoms held. Those are the states that were stable in r²SCAN or might become so, and the hybrid hasn't tested any other charge. The valence-band top is the perfect cell's highest level, moved by r²SCAN's step from its k-point to the true top, and the gap of 1.2 eV is HSE06's by our DFT code. These values leave out spin–orbit coupling, which narrows the ground state's gap by 0.13 eV.", "As the Fermi level rises through the gap, the defect's charge goes from +2 to 0. (+2/0) lies 0.82 eV above the valence-band top and 0.39 eV below the conduction-band bottom. It takes more than one electron at once (negative U), and there the charge +1 lies 0.13 eV higher. No negative state was found to be stable in the gap.", "Counting from the valence-band top, the study from r²SCAN+rVV10's energies, in the same gap, has (+2/0) at 0.78 eV.", "At a charge of +2, it has 3 S at 2.58 to 2.63 Å, where In had 3 S at 2.54 to 2.62 Å and 1 Bi at 2.96 Å (of which 1 Bi is now 3.64 Å away), and lies 0.3 Å off the site. At a charge of 0, it has 4 S at 2.64 to 3.14 Å and 1 Bi at 3.13 Å, where In had 3 S at 2.54 to 2.62 Å and 1 Bi at 2.96 Å, and lies 0.5 Å off the site.", "It didn't settle on every site, so a lower one may have been missed. No run was made at a negative charge, since the search stops where PBEsol shows no level of the defect's own for more electrons, so such a state isn't ruled out.", "The remark that a lower form exists rests on a run at a charge of +4, beyond the charges that were calculated here. So a further charge may be stable, but that doesn't show a lower form at any of these.", "The remaining notes are on the crystal's structure and ground state.", "Spin–orbit coupling narrows the gap in r²SCAN+rVV10 little, if at all. In our tests on such compounds of Pb, Bi or Po, that gap was typically 20 to 30% narrower than HSE06's, which may itself be too wide."]}, "run_times": {"this_property": ["Our DFT code, r²SCAN single point, 2 runs (16 atoms): 21 s (30 k-points) and 37 s (120 k-points) on 4 vCPUs (Intel Xeon).", "Our DFT code, r²SCAN single point with band energies, 3 runs (16 atoms): from 15 s (48 k-points, bands at 4 k-points) to 47 s (72 k-points, bands at 22 k-points) on 4 vCPUs, summing to 1.8 min.", "Our DFT code, HSE06 single point with band energies (16 atoms, 36 k-points, bands at 1 k-point): 1.9 min on 16 vCPUs (AMD EPYC).", "Our DFT code, r²SCAN DFPT Γ-point phonons, permittivity and Born charges with their ground state (16 atoms, 72 k-points, 180-point k-mesh for the density and further k-points of its own for the field's response): 5.4 min on 16 vCPUs (Intel Xeon).", "pydefect, finite-size charge corrections, 12 runs: 2 s each on 4 vCPUs, summing to 24 s.", "Its runs, timed or not, include those on the perfect crystal, and the semilocal search for the defect's structures."]}}